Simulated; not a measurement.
{"formula": "PrNiIn", "space_group": "P-62m", "property": "shifts of the vibrations at Γ with pressure", "method": {"name": "harmonic modes at Γ, from force constants by perturbation theory in r²SCAN, in cells with 2% less and more volume, with the shape and atoms relaxed", "program": "Our DFT code, with our own scripts for the modes and their slopes", "known_error": "In our only test on a metal, Sb, the slope was nearly twice the measured one, while in 14 insulators without moments, half of 62 measured slopes, all under 10 cm⁻¹ per GPa, were met within 0.4."}, "notes": ["A Grüneisen parameter is −d ln ν/d ln V, and a slope is that times the frequency over the bulk modulus, both at zero pressure and 0 K.", "In our tests, two codes' Grüneisen parameters differed by up to 0.15 for lines above 170 cm⁻¹, and mostly by up to 0.4 for those from 90 to 150, and none under 90 was compared. For a line near 90 cm⁻¹ that pressure softens fast, they were −5.9 and −4.4.", "In our tests on 20 non-magnetic metals in r²SCAN, 1.5 times the k-points along each axis changed the highest line's Grüneisen parameter by 3% or less in 18, and by 10 and 14% in the other two.", "The k-points can move a metal's low modes far: in our tests a denser mesh raised one by half in one metal, and made a large imaginary one real in another.", "Our tests of these vibrations against measurement had no crystal with a partly filled 4f shell in the core.", "The remaining notes are on the crystal's structure and ground state.", "Pr is calculated as trivalent, with its 4f electrons held in the core, so their moment and levels are left out. Its PAW file is pslibrary's, regenerated with an added f projector that was set by agreement with VASP."], "caution": "Some of these results are doubtful; see the notes after them.", "values": {"highest_mode_slope_cm-1_per_GPa": 4.8, "highest_mode_gruneisen_parameter": 2.16, "least_gruneisen_parameter_of_modes_from_50_cm-1": 1.3, "modes": [{"frequency_cm-1": 79, "symmetry": "A2′", "allowed_in": "neither Raman nor infrared", "gruneisen_parameter": 1.5, "slope_cm-1_per_GPa": 1.5, "kinetic_energy_and_motion": "In 69%, Pr 31%"}, {"frequency_cm-1": 81, "symmetry": "E′", "allowed_in": "Raman and infrared", "gruneisen_parameter": 1.4, "slope_cm-1_per_GPa": 1.4, "kinetic_energy_and_motion": "Pr 61%, In 23%, Ni 17%"}, {"frequency_cm-1": 83, "symmetry": "E″", "allowed_in": "Raman", "gruneisen_parameter": 2.1, "slope_cm-1_per_GPa": 2.1, "kinetic_energy_and_motion": "Pr 93%"}, {"frequency_cm-1": 85, "symmetry": "A1′", "allowed_in": "Raman", "gruneisen_parameter": 1.8, "slope_cm-1_per_GPa": 1.9, "kinetic_energy_and_motion": "Pr 73%, In 27%"}, {"frequency_cm-1": 98, "symmetry": "E′", "allowed_in": "Raman and infrared", "gruneisen_parameter": 1.8, "slope_cm-1_per_GPa": 2.2, "kinetic_energy_and_motion": "In 46%, Ni 34%, Pr 21%"}, {"frequency_cm-1": 112, "symmetry": "E′", "allowed_in": "Raman and infrared", "gruneisen_parameter": 3.0, "slope_cm-1_per_GPa": 4.1, "kinetic_energy_and_motion": "Ni 78%"}, {"frequency_cm-1": 112, "symmetry": "E″", "allowed_in": "Raman", "gruneisen_parameter": 1.8, "slope_cm-1_per_GPa": 2.5, "kinetic_energy_and_motion": "In 93%"}, {"frequency_cm-1": 117, "symmetry": "E′", "allowed_in": "Raman and infrared", "gruneisen_parameter": 2.6, "slope_cm-1_per_GPa": 3.8, "kinetic_energy_and_motion": "Ni 96%"}, {"frequency_cm-1": 117, "symmetry": "A2″", "allowed_in": "infrared", "gruneisen_parameter": 1.3, "slope_cm-1_per_GPa": 1.9, "kinetic_energy_and_motion": "Ni 62%, In 32%"}, {"frequency_cm-1": 120, "symmetry": "A1″", "allowed_in": "neither Raman nor infrared", "gruneisen_parameter": 1.7, "slope_cm-1_per_GPa": 2.5, "kinetic_energy_and_motion": "Ni 100%"}, {"frequency_cm-1": 128, "symmetry": "A2″", "allowed_in": "infrared", "gruneisen_parameter": 2.4, "slope_cm-1_per_GPa": 3.7, "kinetic_energy_and_motion": "Pr 48%, Ni 42%"}, {"frequency_cm-1": 139, "symmetry": "E′", "allowed_in": "Raman and infrared", "gruneisen_parameter": 2.2, "slope_cm-1_per_GPa": 3.7, "kinetic_energy_and_motion": "In 42%, Pr 30%, Ni 27%"}, {"frequency_cm-1": 140, "symmetry": "A2′", "allowed_in": "neither Raman nor infrared", "gruneisen_parameter": 1.7, "slope_cm-1_per_GPa": 2.9, "kinetic_energy_and_motion": "Pr 69%, In 31%"}, {"frequency_cm-1": 147, "symmetry": "E′", "allowed_in": "Raman and infrared", "gruneisen_parameter": 1.9, "slope_cm-1_per_GPa": 3.4, "kinetic_energy_and_motion": "In 44%, Ni 30%, Pr 27%"}, {"frequency_cm-1": 152, "symmetry": "A1′", "allowed_in": "Raman", "gruneisen_parameter": 1.9, "slope_cm-1_per_GPa": 3.5, "kinetic_energy_and_motion": "In 73%, Pr 27%"}, {"frequency_cm-1": 182, "symmetry": "A2″", "allowed_in": "infrared", "gruneisen_parameter": 2.16, "slope_cm-1_per_GPa": 4.8, "kinetic_energy_and_motion": "Ni 77%, In 22%"}], "bulk_modulus_GPa": 82, "percent_change_of_axes_for_1_percent_of_volume": {"a": 0.35, "c": 0.3}}, "structure": {"cell": {"a": 7.532, "c": 3.99}, "sites": [["Pr", "3f", 0.4154, 0, 0], ["Ni", "1a", 0, 0, 0], ["Ni", "2d", "1/3", "2/3", 0.5], ["In", "3g", 0.7562, 0, 0.5]], "relaxed_in": "r²SCAN", "starting_structure": "a calculated one from the Materials Project"}, "ground_state": {"method": "r²SCAN", "program": "our DFT code", "energy_above_hull_meV_per_atom": 7, "magnetic_order_without_4f_moments": "none"}, "notes_on_the_results": {"notes": ["If it's really a metal, free electrons largely hide the infrared lines.", "A separate calculation of its harmonic spectrum, by frozen waves, found no imaginary mode at its own wavevectors.", "The remaining notes are on the crystal's structure and ground state.", "Learned potentials relaxed some other structures of this formula and put them higher, and DFT didn't calculate them, so one may still be lower."]}, "run_times": {"this_property": ["Our DFT code, r²SCAN relaxation in a fixed cell, 7 runs (9 atoms, 637 k-points): from 14 s to 29 s (both of those: 2 steps) on 16 vCPUs (Intel Xeon), summing to 2.4 min.", "Our DFT code, r²SCAN DFPT Γ-point phonons with their ground state, 3 runs (9 atoms, 637 k-points): 19 to 32 min each on 16 vCPUs (Intel Xeon), summing to 73 min.", "Together these used 20 vCPU-hours."]}}